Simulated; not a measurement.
{"formula": "Ag2BiAsSe4", "space_group": "Imma", "property": "band gap", "method": {"name": "HSE06, without phonons or spin–orbit coupling, but for the values that name the coupling", "program": "dft", "known_error": "In our tests on 80 compounds of Cu or Ag, HSE06 missed the measured gap by 0.35 eV on average, and was usually too narrow."}, "notes": ["HSE06's band edges were sought on its k-mesh, at points where the ground state's bands lie at or near their edges, and where its own levels pointed to a narrower gap. So a place that symmetry doesn't fix is usually taken from those bands, and is only rough.", "The change that spin–orbit coupling makes to the gap is from HSE06 made self-consistent with it.", "Coordinates of k are in the reciprocal axes of the conventional cell.", "The remaining notes are on the crystal's structure and ground state.", "r²SCAN puts Cu's and Ag's filled d levels too high, so such a compound's gap is typically 0.6 to 1.1 eV too narrow, and can close."], "structure": {"cell": {"a": 7.974, "b": 8.182, "c": 11.399}, "sites": [["Ag", "4a", 0, 0, 0], ["Ag", "4c", 0.25, 0.25, 0.25], ["Bi", "4b", 0, 0, 0.5], ["As", "4d", 0.25, 0.25, 0.75], ["Se", "8h", 0, 0.0131, 0.7555], ["Se", "8i", 0.2393, 0.25, 0.9942]], "relaxed_in": "r²SCAN", "starting_structure": "a calculated one from the Alexandria database"}, "values": {"band_gap_eV": 0.28, "gap_type": "indirect", "valence_top_at": "near k = (0.08, 0, 1)", "conduction_bottom_at": "zone-boundary point k = (0.5, 0, 0.5)", "least_direct_gap_eV": 1.28, "least_direct_gap_at": "near k = (0, 0.62, 0)", "band_gap_with_spin_orbit_eV": 0.23, "least_direct_gap_with_spin_orbit_eV": 1.18}, "ground_state": {"method": "r²SCAN", "program": "dft", "energy_above_hull_meV_per_atom": 60, "band_gap_eV": 0.0, "band_gap_with_spin_orbit_eV": 0.0, "magnetic_order": "none"}, "run_times": {"this_property": ["HSE06 single point with band energies, 3 runs (16 atoms): from 35 s (16 k-points, bands at 10 k-points) to 1.7 min (3×3×3 k-mesh, bands at 12 k-points) on 16 vCPUs (Intel Xeon), summing to 4.0 min.", "HSE06 single point, 3 runs (16 atoms): from 34 s (16 k-points) to 48 s (3×3×3 k-mesh) on 16 vCPUs (Intel Xeon), summing to 2.1 min.", "HSE06+SOC single point with band energies (16 atoms, 3×3×3 k-mesh, bands at 3 k-points): 8.6 min on 16 vCPUs (Intel Xeon).", "Together these used 3.9 vCPU-hours."]}}